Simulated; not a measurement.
{"material": "amorphous SiO₂/largely crystalline HfO₂ with an oxide layer of 75% B and 25% Ag", "family": "dipole layers between amorphous silica and largely crystalline hafnia", "design": {"dopant": "Ag", "codopant": "B", "share": 75}, "added_cations_1e14_per_cm2": {"Ag": 1.81, "B": 5.44}, "method": "Learned potentials made this structure. NEP89 quenched the two films, and PET-MAD relaxed them, and then, with every mass set to 25 u, melted the middle of the stack at 5000 K, held it at 3200 K for 4.5 ps, cooled it to 1400 K in 9 ps and then to 100 K, and relaxed it. r²SCAN at 500 eV (PAW, Γ point, dipole correction) then relaxed it for up to 12 steps, towards 0.12 eV/Å. Atoms tagged 0 stayed where the potentials put them, and those tagged 2 moved as one body. The undoped stacks' and crystalline oxides' values were calculated beforehand in the DFT code, with the same PAW files. A threshold shift is the vacuum step of a blank, which is the same stack with a layer of HfO₂, less this stack's.", "check_against_measurements": "This method missed its check: for six elements, differences between mean shifts were 0.32 V off, where 0.25 was allowed and predicting no change gives 0.44. That supports a large change's direction, and not its size. The other quantities are unchecked. No measured shift was compared for Ag. No measured shift was compared for B.", "limits": "There is no silicon channel, gate metal or fixed charge, and the layer was put at the interface by hand. The potentials have no explicit long-range electrostatics. PET-MAD's energies favour large dipoles more than r²SCAN's do, so it probably exaggerates differences between layers. The slab's free faces can set its gap. The melt's height is fixed by an assumed volume for each oxide, which the added thickness mostly repeats.", "note": "This is one small glass. Its step scatters from glass to glass by 0.6 to 1.2 V, depending on the layer, so only the mean of many is a prediction. A state's shares are as the DFT code divides it among the atoms, and another division would give other shares.", "zero_of_the_shifts": "The blank only adds HfO₂ to HfO₂, which should shift nothing, yet its vacuum step lies 0.26 ± 0.05 V from that of the stack with no layer, for an unknown cause. So the zero of these shifts is unsure by about that much, and those from the blank were mostly more negative than the measured ones.", "threshold_shift_of_all_cells_V": {"mean": -0.613, "standard_error": 0.095, "cells": 127, "mean_from_the_stack_with_no_layer": -0.352}, "r2SCAN": {"vacuum_step_hafnia_less_silica_eV": 0.203, "slab_gap_eV": 3.136, "highest_filled_state_shares": {"O": 0.96, "Si": 0.0, "Hf": 0.04, "B": 0.0, "Ag": 0.0}, "lowest_empty_state_shares": {"O": 0.46, "Si": 0.05, "Hf": 0.01, "B": 0.03, "Ag": 0.45}, "threshold_shift_V": -1.828, "largest_force_left_eV_per_angstrom": 0.106, "dopants": {"Ag": {"effective_coordination_number": 2.87, "oxygen_bond_angstrom": 2.364, "share_of_its_oxygens_on_Si": 0.8, "share_of_its_oxygens_on_Hf": 0.4}, "B": {"effective_coordination_number": 3.12, "oxygen_bond_angstrom": 1.384, "share_of_its_oxygens_on_Si": 0.39, "share_of_its_oxygens_on_Hf": 0.61}}, "Si_O_Si_bridges": 42, "oxygens_on_one_Si": 12, "O_O_bonds": 0}, "structure_from_the_learned_potentials": {"cell_angstrom": [10.5, 10.5, 29.0], "elements": "O Si O O O O O O O O O O O Si Si Si O O Si Si O O O O Si Si O Si Si O Si O Si O O O O Si O Si Si O O O Si O O O O O Si O O O O O O O Si O Si O Si O O Si Si Si Si O O O O Hf O O O Hf O O O Hf O O Hf O O Hf Hf O O Hf O O O O Hf O O O O Hf Hf O Hf O Hf Hf O Hf O O O Hf O O Hf O O Hf O O O Hf Hf O Hf O O O O Hf Hf O O Hf O O O O O Hf O O B B Ag Ag O B O O O O O O B O O B B O", "tags": "100110001110111100110010000011100110110001111101011010011110000111001100121121222111221122211111122121222221211212221121221121112212211221112221111111111111111111", "positions_angstrom": [[7.053, 8.936, 12.364], [8.002, 7.991, 6.353], [7.133, 3.147, 7.724], [7.9, 6.598, 9.836], [0.072, 2.82, 10.814], [8.863, 3.274, 5.816], [6.727, 7.056, 5.967], [1.797, 2.548, 8.803], [0.733, 7.137, 13.039], [4.676, 5.568, 13.136], [2.556, 7.004, 11.067], [3.029, 1.208, 6.889], [9.398, 10.309, 12.174], [6.072, 9.964, 11.602], [9.402, 3.222, 13.566], [4.715, 5.798, 14.752], [7.755, 9.486, 5.692], [6.931, 1.698, 5.468], [4.875, 4.724, 11.784], [3.669, 8.687, 14.609], [6.109, 5.636, 8.1], [7.339, 0.576, 7.828], [0.248, 0.472, 9.868], [2.779, 5.827, 8.705], [5.842, 5.8, 6.512], [6.678, 1.872, 8.595], [9.803, 2.257, 8.272], [6.895, 0.259, 6.269], [5.036, 9.16, 9.67], [4.124, 4.505, 15.495], [1.865, 7.945, 12.182], [10.271, 7.116, 8.484], [10.006, 3.238, 6.954], [6.746, 8.317, 15.954], [5.525, 3.288, 12.069], [5.298, 10.439, 6.271], [5.959, 5.469, 10.83], [6.804, 2.349, 11.768], [10.113, 4.796, 7.4], [2.876, 5.554, 7.105], [8.895, 7.682, 9.143], [7.072, 2.216, 10.15], [8.066, 2.868, 12.641], [6.453, 9.951, 9.986], [8.416, 9.424, 13.134], [10.286, 1.984, 14.077], [8.03, 8.326, 7.938], [3.499, 4.577, 10.949], [1.516, 6.285, 6.52], [4.978, 9.573, 14.318], [10.307, 9.834, 10.917], [4.183, 9.732, 8.437], [6.31, 0.89, 12.294], [0.881, 2.665, 6.304], [4.234, 6.1, 6.382], [9.342, 8.735, 10.234], [3.925, 7.171, 15.135], [4.549, 9.423, 11.236], [2.426, 5.6, 10.282], [3.01, 3.944, 6.912], [10.464, 6.344, 7.061], [6.355, 4.455, 5.697], [4.367, 0.51, 7.475], [9.188, 3.91, 15.033], [1.172, 9.169, 11.403], [6.297, 6.331, 9.526], [2.219, 2.569, 7.223], [7.271, 3.165, 6.112], [0.384, 2.017, 9.45], [5.329, 7.605, 9.439], [9.401, 7.14, 6.054], [5.075, 1.674, 8.377], [7.142, 4.97, 19.338], [9.158, 10.056, 23.105], [7.882, 9.934, 19.329], [9.016, 8.391, 17.44], [5.657, 8.592, 21.711], [9.198, 4.117, 19.48], [2.158, 0.815, 21.525], [2.158, 3.341, 21.713], [7.408, 0.849, 23.48], [4.942, 1.002, 18.89], [0.272, 2.249, 19.81], [7.727, 2.36, 19.882], [7.407, 7.474, 22.001], [3.906, 6.1, 23.472], [9.082, 7.951, 13.434], [10.263, 2.249, 16.143], [2.158, 10.058, 23.106], [3.909, 8.908, 23.532], [9.156, 0.81, 21.522], [1.992, 3.068, 18.899], [3.074, 1.379, 15.113], [6.082, 0.069, 17.385], [0.034, 9.92, 18.93], [6.996, 6.536, 17.428], [4.249, 2.634, 16.154], [3.908, 0.85, 23.476], [2.158, 8.59, 21.714], [3.411, 1.527, 17.782], [5.658, 6.066, 21.52], [9.379, 8.342, 19.41], [3.908, 2.225, 22.005], [9.158, 3.336, 21.716], [5.658, 4.809, 23.101], [7.405, 3.66, 23.531], [3.906, 7.476, 22.003], [0.349, 9.179, 16.904], [7.407, 8.908, 23.528], [9.132, 1.043, 19.012], [4.001, 2.526, 19.969], [0.409, 3.657, 23.531], [3.4, 4.791, 18.896], [5.659, 10.059, 23.105], [9.159, 8.587, 21.713], [0.405, 6.098, 23.481], [6.353, 0.007, 15.331], [1.39, 3.07, 17.05], [9.161, 6.059, 21.52], [1.973, 6.418, 19.129], [2.152, 6.064, 21.522], [3.908, 3.659, 23.531], [0.48, 7.393, 20.018], [6.85, 8.727, 17.98], [0.407, 7.47, 22.006], [3.59, 7.498, 19.843], [5.238, 4.166, 19.475], [1.424, 7.625, 17.646], [0.408, 8.907, 23.532], [7.407, 6.101, 23.472], [4.195, 9.802, 19.488], [2.157, 4.808, 23.104], [7.406, 2.222, 22.006], [7.427, 7.415, 19.618], [6.276, 6.07, 15.184], [0.408, 2.222, 22.005], [5.658, 3.342, 21.71], [9.06, 6.018, 18.612], [4.98, 8.086, 18.084], [0.782, 4.708, 19.264], [5.66, 0.816, 21.524], [9.158, 4.807, 23.105], [0.406, 0.847, 23.476], [0.206, 8.25, 15.12], [0.263, 4.066, 11.319], [10.387, 7.775, 13.927], [9.492, 5.657, 16.362], [8.569, 6.088, 12.126], [9.293, 0.701, 17.019], [4.233, 8.489, 19.123], [0.941, 5.014, 10.601], [8.082, 10.296, 14.421], [10.172, 4.338, 12.54], [5.811, 1.873, 15.299], [1.094, 0.499, 16.136], [9.246, 3.081, 17.848], [7.639, 6.183, 18.759], [2.774, 9.524, 15.7], [5.489, 3.021, 17.935], [2.361, 0.369, 15.619], [6.686, 6.954, 16.135], [2.889, 8.567, 13.222]]}, "structure_after_r2SCAN": {"cell_angstrom": [10.5, 10.5, 29.0], "elements": "O Si O O O O O O O O O O O Si Si Si O O Si Si O O O O Si Si O Si Si O Si O Si O O O O Si O Si Si O O O Si O O O O O Si O O O O O O O Si O Si O Si O O Si Si Si Si O O O O Hf O O O Hf O O O Hf O O Hf O O Hf Hf O O Hf O O O O Hf O O O O Hf Hf O Hf O Hf Hf O Hf O O O Hf O O Hf O O Hf O O O Hf Hf O Hf O O O O Hf Hf O O Hf O O O O O Hf O O B B Ag Ag O B O O O O O O B O O B B O", "tags": "100110001110111100110010000011100110110001111101011010011110000111001100121121222111221122211111122121222221211212221121221121112212211221112221111111111111111111", "positions_angstrom": [[7.078, 8.943, 12.321], [8.002, 7.991, 6.353], [7.133, 3.147, 7.724], [7.899, 6.602, 9.835], [0.073, 2.831, 10.794], [8.863, 3.274, 5.816], [6.727, 7.056, 5.967], [1.797, 2.548, 8.803], [0.733, 7.106, 12.937], [4.617, 5.581, 13.07], [2.584, 7.005, 11.021], [3.029, 1.208, 6.889], [9.416, 10.334, 12.125], [6.064, 9.965, 11.6], [9.39, 3.239, 13.512], [4.723, 5.808, 14.684], [7.755, 9.486, 5.692], [6.931, 1.698, 5.468], [4.839, 4.711, 11.749], [3.688, 8.693, 14.556], [6.109, 5.636, 8.1], [7.339, 0.576, 7.828], [0.274, 0.471, 9.834], [2.779, 5.827, 8.705], [5.842, 5.8, 6.512], [6.678, 1.872, 8.595], [9.803, 2.257, 8.272], [6.895, 0.259, 6.269], [5.039, 9.162, 9.67], [4.143, 4.522, 15.438], [1.879, 7.938, 12.132], [10.271, 7.116, 8.484], [10.006, 3.238, 6.954], [6.81, 8.297, 15.804], [5.488, 3.279, 12.043], [5.298, 10.439, 6.271], [5.932, 5.451, 10.799], [6.779, 2.358, 11.756], [10.113, 4.796, 7.4], [2.876, 5.554, 7.105], [8.895, 7.682, 9.143], [7.061, 2.225, 10.139], [8.041, 2.9, 12.599], [6.446, 9.966, 9.976], [8.442, 9.445, 13.088], [10.287, 2.001, 13.978], [8.03, 8.326, 7.938], [3.465, 4.541, 10.917], [1.516, 6.285, 6.52], [4.991, 9.579, 14.226], [10.326, 9.842, 10.887], [4.183, 9.732, 8.437], [6.296, 0.896, 12.276], [0.881, 2.665, 6.304], [4.234, 6.1, 6.382], [9.351, 8.747, 10.211], [3.958, 7.183, 15.082], [4.549, 9.418, 11.228], [2.415, 5.59, 10.269], [3.01, 3.944, 6.912], [10.464, 6.344, 7.061], [6.355, 4.455, 5.697], [4.367, 0.51, 7.475], [9.182, 3.934, 14.965], [1.191, 9.167, 11.353], [6.3, 6.333, 9.525], [2.219, 2.569, 7.223], [7.271, 3.165, 6.112], [0.388, 2.018, 9.446], [5.345, 7.615, 9.424], [9.401, 7.14, 6.054], [5.075, 1.674, 8.377], [7.163, 4.907, 19.162], [9.184, 9.959, 22.956], [7.93, 9.853, 19.191], [9.086, 8.328, 17.292], [5.684, 8.496, 21.563], [9.23, 4.075, 19.362], [2.184, 0.719, 21.376], [2.185, 3.244, 21.565], [7.435, 0.753, 23.332], [4.958, 0.93, 18.767], [0.305, 2.167, 19.669], [7.738, 2.283, 19.738], [7.433, 7.377, 21.853], [3.932, 6.003, 23.324], [9.111, 7.972, 13.358], [10.284, 2.242, 16.058], [2.185, 9.961, 22.958], [3.935, 8.811, 23.384], [9.182, 0.713, 21.373], [2.025, 3.004, 18.806], [3.082, 1.389, 14.996], [6.118, 0.026, 17.278], [0.072, 9.844, 18.816], [7.074, 6.484, 17.253], [4.264, 2.629, 16.058], [3.934, 0.753, 23.328], [2.184, 8.494, 21.565], [3.439, 1.469, 17.646], [5.685, 5.97, 21.371], [9.418, 8.255, 19.272], [3.934, 2.128, 21.857], [9.184, 3.239, 21.568], [5.684, 4.712, 22.953], [7.431, 3.563, 23.383], [3.933, 7.38, 21.854], [0.423, 9.147, 16.813], [7.433, 8.811, 23.38], [9.161, 0.98, 18.899], [4.021, 2.452, 19.831], [0.436, 3.56, 23.383], [3.434, 4.713, 18.778], [5.685, 9.962, 22.956], [9.186, 8.49, 21.565], [0.432, 6.001, 23.333], [6.364, 0.018, 15.249], [1.422, 3.038, 16.95], [9.188, 5.963, 21.372], [2.0, 6.348, 18.995], [2.178, 5.968, 21.374], [3.935, 3.562, 23.382], [0.52, 7.318, 19.874], [6.906, 8.674, 17.844], [0.434, 7.374, 21.858], [3.628, 7.417, 19.686], [5.272, 4.1, 19.356], [1.48, 7.561, 17.504], [0.435, 8.81, 23.384], [7.434, 6.004, 23.324], [4.202, 9.723, 19.309], [2.184, 4.712, 22.956], [7.433, 2.126, 21.858], [7.449, 7.343, 19.464], [6.306, 6.07, 15.02], [0.435, 2.125, 21.857], [5.684, 3.245, 21.562], [9.102, 5.972, 18.495], [5.043, 8.007, 17.94], [0.809, 4.637, 19.152], [5.687, 0.719, 21.376], [9.184, 4.711, 22.956], [0.432, 0.751, 23.328], [0.272, 8.236, 15.012], [0.243, 4.087, 11.282], [10.415, 7.766, 13.839], [9.572, 5.7, 16.242], [8.482, 6.073, 12.199], [9.312, 0.674, 16.911], [4.268, 8.406, 18.962], [0.92, 5.032, 10.558], [8.109, 10.333, 14.357], [10.136, 4.366, 12.483], [5.813, 1.872, 15.174], [1.096, 0.491, 16.005], [9.278, 3.058, 17.729], [7.676, 6.124, 18.605], [2.806, 9.538, 15.645], [5.507, 2.959, 17.807], [2.376, 0.384, 15.525], [6.746, 6.935, 15.981], [2.881, 8.559, 13.18]]}, "run_times": ["melt and quench of 2 cells with the learned potential PET-MAD, 64 runs (162 atoms): 2,825 to 5,617 s each on 4 vCPUs (AMD EPYC, Intel Xeon).", "r²SCAN relaxation, 127 runs (162 atoms): 125 to 1,172 s each on 16 vCPUs (AMD EPYC, Intel Xeon).", "HSE06 single point, 4 runs (162 atoms): 470 to 717 s each on 16 vCPUs (AMD EPYC, Intel Xeon)."]}